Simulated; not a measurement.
{"formula": "Bi4Te3Se3", "space_group": "Cm", "property": "phonon spectrum", "method": {"name": "harmonic phonons by finite displacements in r²SCAN+rVV10", "program": "The DFT code for the forces and phonopy 4.13 for the interpolation, with our own scripts for the force constants and sums", "known_error": "In our tests of r²SCAN on insulators without moments, the highest optical frequency at Γ, without any longitudinal shift, was typically 1.3% from the measured one (91 crystals) and the entropy at 298 K 1.2% (62), with nine in ten within about 6 and 4%, but one soft polar mode was 30% too low."}, "notes": ["The force constants are from frozen waves at 6 distinct wavevectors, on a superlattice that is at least 8 Å across.", "The LO–TO splitting is from Born charges and ε∞ found by perturbation theory with r²SCAN.", "The optical frequencies at Γ are without the shift of the longitudinal modes.", "The sums over the modes are given whether or not the crystal survives to each temperature, and leave out anharmonicity and thermal expansion.", "An instability between the calculated wavevectors could be missed, as could a weak one to a uniform strain.", "The Debye temperature is that of a Debye spectrum with the same mean frequency, and can lie far from the usual one, which rests on the sound waves.", "The dispersion's lines are in the reciprocal axes of the conventional cell, and run from Γ up to the wave that doubles the primitive cell. A point with * is interpolated, which is least sure for the lowest branches, and can make a real mode imaginary. At ζ = 0 the longitudinal modes have their shift for that direction. On a superlattice under 10 Å across, a low mode with * can be off by half or more, as one was in our test of HfVGe. Here the interpolation may well make the lowest modes too soft.", "Wavevectors q are in the reciprocal axes of the conventional cell.", "The vibrations are calculated without spin–orbit coupling, which can shift them with such heavy atoms.", "The remaining notes are on the crystal's structure and ground state.", "The ground state's two gaps alone don't show whether spin–orbit coupling has inverted the bands.", "Without spin–orbit coupling, the gap in r²SCAN+rVV10 of a compound of Pb, Bi or Po can be far wider than the real one, as it is in PbTe and Bi₂Te₃.", "With spin–orbit coupling a gap in r²SCAN+rVV10 is usually too narrow, unless the bands are inverted, so it needn't be nearer the real one than the gap without."], "caution": "Some of these results are doubtful; see the notes after them.", "values": {"has_imaginary_modes": false, "highest_frequency_cm-1": 166, "optical_frequencies_at_gamma_cm-1": [37, 38, 38, 41, 51, 51, 64, 65, 73, 74, 79, 82, 90, 108, 110, 114, 115, 117, 120, 123, 129, 131, 138, 140, 146, 151, 164], "highest_longitudinal_frequency_at_gamma_cm-1": 165, "frequencies_at_zone_boundary_cm-1": {"q = (1, 0, 0)": [15, 15, 23, 36, 36, 41, 43, 50, 50, 59, 64, 77, 79, 85, 88, 91, 104, 110, 112, 116, 118, 121, 124, 129, 132, 140, 143, 148, 162, 166], "q = (1, 0, 1/2)": [29, 30, 31, 32, 42, 42, 43, 45, 62, 64, 68, 68, 74, 82, 83, 85, 110, 110, 110, 113, 119, 128, 129, 131, 132, 135, 138, 146, 152, 158], "q = (0, 0, 1/2)": [32, 33, 35, 35, 42, 43, 43, 46, 55, 59, 64, 66, 79, 86, 88, 92, 106, 108, 112, 116, 120, 128, 128, 132, 135, 137, 139, 146, 152, 159], "q = (1/2, 1/2, 1/2)": [38, 40, 42, 44, 50, 50, 51, 52, 62, 65, 76, 79, 80, 85, 87, 92, 103, 110, 114, 115, 116, 118, 120, 125, 127, 131, 138, 139, 145, 153], "q = (1/2, 1/2, 0)": [41, 42, 44, 45, 55, 55, 58, 60, 61, 64, 71, 75, 81, 84, 86, 92, 109, 109, 116, 116, 119, 119, 125, 125, 127, 128, 128, 137, 141, 145]}, "dispersion_cm-1": {"(ζ, 0, 0)": {"ζ = 0": [0, 0, 0, 37, 38, 38, 41, 51, 51, 64, 65, 73, 74, 79, 82, 90, 108, 110, 114, 115, 117, 120, 123, 129, 131, 140, 143, 148, 161, 165], "ζ = 1/2*": [10, 11, 16, 37, 37, 39, 42, 51, 51, 62, 64, 76, 76, 81, 86, 89, 106, 110, 113, 115, 118, 121, 123, 129, 132, 140, 143, 148, 161, 166], "ζ = 1": [15, 15, 23, 36, 36, 41, 43, 50, 50, 59, 64, 77, 79, 85, 88, 91, 104, 110, 112, 116, 118, 121, 124, 129, 132, 140, 143, 148, 162, 166]}, "(0, ζ, 0)": {"ζ = 0": [0, 0, 0, 37, 38, 38, 42, 51, 52, 64, 65, 74, 79, 80, 90, 108, 110, 114, 115, 117, 119, 123, 129, 131, 138, 140, 146, 146, 151, 164], "ζ = 1/2*": [41, 43, 44, 46, 54, 55, 57, 60, 62, 64, 71, 76, 81, 83, 87, 92, 109, 109, 116, 117, 119, 119, 124, 125, 127, 128, 128, 137, 141, 145], "ζ = 1": [15, 15, 23, 36, 36, 41, 43, 50, 50, 59, 64, 77, 79, 85, 88, 91, 104, 110, 112, 116, 118, 121, 124, 129, 132, 140, 143, 148, 162, 166]}, "(0, 0, ζ)": {"ζ = 0": [0, 0, 0, 37, 38, 38, 41, 51, 51, 64, 65, 73, 77, 82, 89, 108, 110, 114, 115, 117, 120, 123, 129, 131, 136, 139, 144, 150, 152, 164], "ζ = 1/4*": [12, 20, 27, 37, 38, 41, 47, 48, 49, 60, 63, 76, 78, 86, 92, 101, 104, 108, 110, 120, 120, 125, 129, 130, 134, 138, 144, 147, 156, 160], "ζ = 1/2": [32, 33, 35, 35, 42, 43, 43, 46, 55, 59, 64, 66, 79, 86, 88, 92, 106, 108, 112, 116, 120, 128, 128, 132, 135, 137, 139, 146, 152, 159]}}, "density_of_states": {"bin_width_cm-1": 10, "percent_of_modes": [0, 1, 2, 8, 10, 8, 7, 5, 5, 6, 8, 13, 9, 10, 5, 4, 0]}, "mean_frequency_cm-1": 91, "mean_frequency_by_element_cm-1": {"Bi": 72, "Te": 96, "Se": 113}, "debye_temperature_of_the_mean_frequency_K": 175, "widest_gap_cm-1": 0, "zero_point_energy_meV_per_atom": 17.0, "vibrational_free_energy_meV_per_atom": {"50 K": 15, "100 K": 6, "200 K": -26, "298 K": -71, "600 K": -252, "1000 K": -553}, "vibrational_entropy_J_per_K_mol_atoms": {"50 K": 10.1, "100 K": 22.8, "200 K": 38.7, "298 K": 48.3, "600 K": 65.6, "1000 K": 78.3}, "isochoric_heat_capacity_J_per_K_mol_atoms": {"50 K": 14.6, "100 K": 21.3, "200 K": 23.9, "298 K": 24.5, "600 K": 24.8, "1000 K": 24.9}, "isochoric_specific_heat_at_298_K_J_per_g_K": 0.168, "mean_on_site_force_constant_N_per_m": {"Bi": 80, "Te": 79, "Se": 63}, "rms_displacement_along_one_axis_at_298_K_Å": null, "rms_displacement_along_one_axis_at_0_K_Å": null, "rms_displacement_by_axis_at_298_K_Å": null}, "measured": ["Measured on Bi2Se1.5Te1.5 (alloy, rhombohedral tetradymite, mixed Se/Te outer layers, R-3m): highest zone-centre phonon 160.6 cm⁻¹ (Raman spectroscopy).", "Measured on Bi2Se1.5Te1.5 (alloy, R-3m): highest zone-centre phonon 161 cm⁻¹ (Raman)."], "structure": {"cell": {"a": 20.549, "b": 4.264, "c": 7.378, "beta": 96.98}, "sites": [["Bi", "2a", 0, 0, 0], ["Bi", "2a", 0.1828, 0, 0.3901], ["Bi", "2a", 0.4979, 0, 0.4997], ["Bi", "2a", 0.6821, 0, 0.8997], ["Te", "2a", 0.4124, 0, 0.8071], ["Te", "2a", 0.7687, 0, 0.5904], ["Te", "2a", 0.9117, 0, 0.3011], ["Se", "2a", 0.092, 0, 0.6976], ["Se", "2a", 0.2568, 0, 0.0873], ["Se", "2a", 0.5904, 0, 0.1982]], "relaxed_in": "r²SCAN+rVV10", "starting_structure": "a calculated one from the Alexandria database"}, "ground_state": {"method": "r²SCAN+rVV10", "program": "dft", "energy_above_hull_meV_per_atom": 1, "magnetic_order": "none"}, "notes_on_the_results": {"notes": ["No mode is imaginary at the wavevectors that were calculated. Between them the interpolation dips to 7i cm⁻¹ in a few modes, which is probably its own error.", "The zone's boundary is listed only where a wave doubles the cell. The softest mode there has 65% of its kinetic energy on Bi, 21% on Te and 13% on Se, and moves the atoms mostly along c. Bi moves furthest.", "The spectrum has no gap wider than 6 cm⁻¹.", "The displacements are unsettled and may be far off, and the sums at 50 to 200 K are less sure than the rest, since they rest on the longest waves, which the interpolation makes too soft."]}, "run_times": {"this_property": ["r²SCAN+rVV10 single point, 168 runs: from 14 s (10 atoms, 160 k-points) to 62 s (20 atoms, 80 k-points) on 16 vCPUs (AMD EPYC), summing to 1.8 h.", "r²SCAN DFPT permittivity and Born charges with their ground state (10 atoms, 135 k-points, further k-points of its own for the field's response): 2.7 min on 16 vCPUs (AMD EPYC).", "phonopy, phonon spectrum and thermal properties from given force constants (10 atoms): 3 s on 4 vCPUs (AMD EPYC).", "phonopy, phonon density of states from given force constants (10 atoms): 3 s on 4 vCPUs (AMD EPYC).", "phonopy, phonon dispersion from given force constants (10 atoms): 2 s on 4 vCPUs (AMD EPYC).", "Together these used 30 vCPU-hours."]}}